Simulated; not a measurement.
{"formula": "C14H18CoN12O8", "space_group": "P-1", "property": "Bader charges", "method": {"name": "r²SCAN+rVV10, with Bader's analysis of the density", "program": "our DFT code", "known_error": "In our tests on over 100 crystals, our DFT code's and VASP's mean charges of an element differed by 0.01 e in the median, and by about 0.3 e at most, in perchlorates, where our DFT code's match a calculation with all the electrons."}, "notes": ["Sites are numbered by element in the order of the structure's list, and are given only where an element's atoms differ by 0.05 e or more.", "A Bader charge is not an oxidation state: in a salt it's usually smaller, and in an alloy it also counts how the atoms share the space.", "Our own script averages the atoms' charges, and gives any maximum of the density on a bond between two like atoms of a non-metal or metalloid to those atoms.", "The remaining notes are on the crystal's structure and ground state.", "Without a U, the gap in r²SCAN+rVV10 of a compound with moments on an open d shell can be several times too narrow.", "r²SCAN+rVV10 can choose the wrong magnetic order, or give one to a crystal that really has none."], "caution": "The crystal's structure or ground state is in some doubt; see the notes after the results.", "values": {"mean_charges_e": {"Co": 1.45, "C": 0.78, "O": -1.26, "N": -0.7, "H": 0.35}, "charges_of_unlike_sites_e": {"C1": 0.54, "C2": 0.59, "C3": 0.58, "C4": 0.62, "C5": 1.04, "C6": 1.77, "C7": 0.29, "N1": -1.3, "N2": -1.24, "N3": -0.63, "N4": -0.63, "N5": -0.35, "N6": -0.07, "H1": 0.09, "H2": 0.63, "H3": 0.09, "H4": 0.66, "H5": 0.13, "H6": 0.63, "H7": 0.62, "H8": 0.16, "H9": 0.12}, "mean_basin_volumes_Å3": {"Co": 9.0, "C": 8.1, "O": 17.4, "N": 13.2, "H": 4.0}}, "structure": {"cell": {"a": 7.023, "b": 8.617, "c": 9.116, "alpha": 71.99, "beta": 81.67, "gamma": 88.61}, "sites": [["Co", "1a", 0, 0, 0], ["C", "2i", 0.0375, 0.8809, 0.3424], ["C", "2i", 0.0891, 0.7807, 0.4812], ["C", "2i", 0.1625, 0.6998, 0.2191], ["C", "2i", 0.209, 0.5982, 0.3607], ["C", "2i", 0.2947, 0.4403, 0.3732], ["C", "2i", 0.3247, 0.8606, 0.8216], ["C", "2i", 0.4622, 0.1159, 0.2464], ["O", "2i", 0.1118, 0.1956, 0.0468], ["O", "2i", 0.23, 0.7429, 0.8127], ["O", "2i", 0.2634, 0.9692, 0.881], ["O", "2i", 0.3026, 0.4136, 0.8086], ["N", "2i", 0.0753, 0.8406, 0.211], ["N", "2i", 0.1735, 0.6389, 0.4917], ["N", "2i", 0.3197, 0.3731, 0.2587], ["N", "2i", 0.3532, 0.3421, 0.505], ["N", "2i", 0.395, 0.2322, 0.3264], ["N", "2i", 0.4175, 0.2107, 0.4734], ["H", "2i", 0.0369, 0.006, 0.6657], ["H", "2i", 0.0028, 0.2437, 0.0975], ["H", "2i", 0.0603, 0.8122, 0.5884], ["H", "2i", 0.1808, 0.2828, 0.9559], ["H", "2i", 0.1946, 0.6663, 0.113], ["H", "2i", 0.28, 0.5286, 0.795], ["H", "2i", 0.3068, 0.3995, 0.7062], ["H", "2i", 0.3747, 0.1281, 0.1541], ["H", "2i", 0.4429, -0.0058, 0.3306]], "relaxed_in": "r²SCAN+rVV10", "starting_structure": "a measured one from the Crystallography Open Database"}, "ground_state": {"method": "r²SCAN+rVV10", "program": "our DFT code", "energy_above_hull_meV_per_atom": 236, "magnetic_order": "ferromagnetic", "kind_of_order_is_decided_in_this_method": false}, "notes_on_the_results": {"notes": ["The basins leave out 5% of the cell, where the density is under 0.001 electrons per bohr³.", "The remaining notes are on the crystal's structure and ground state.", "Its volume ends 7% smaller than in the measured structure from which it began. The calculation leaves out thermal and zero-point expansion.", "The magnetic order is undecided, since the lowest states are too close to rank with confidence. The spins lie 7.0 Å or more apart and hardly couple, so they would be paramagnetic at all but the lowest temperatures."]}, "run_times": {"this_property": ["Our DFT code, r²SCAN+rVV10 single point with Bader charges (53 atoms, 96 k-points, spin-polarised): 3.6 min on 16 vCPUs (AMD EPYC)."]}}